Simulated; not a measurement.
{"formula": "BaBiO2I", "space_group": "Cmcm", "property": "phonon spectrum", "method": {"name": "harmonic phonons by finite displacements in r²SCAN", "program": "The DFT code for the forces and phonopy 4.13 for the interpolation, with our own scripts for the force constants and sums", "known_error": "In our tests of r²SCAN on insulators without moments, the highest optical frequency at Γ, without any longitudinal shift, was typically 1.3% from the measured one (91 crystals) and the entropy at 298 K 1.2% (62), with nine in ten within about 6 and 4%, but one soft polar mode was 30% too low."}, "notes": ["The force constants are from frozen waves at 6 distinct wavevectors, on a superlattice that is at least 11 Å across.", "The LO–TO splitting is from Born charges and ε∞ found by perturbation theory with r²SCAN.", "The optical frequencies at Γ are without the shift of the longitudinal modes.", "The sums over the modes are given whether or not the crystal survives to each temperature, and leave out anharmonicity and thermal expansion.", "An instability between the calculated wavevectors could be missed, as could a weak one to a uniform strain.", "The Debye temperature is that of a Debye spectrum with the same mean frequency, and can lie far from the usual one, which rests on the sound waves.", "The dispersion's lines are in the reciprocal axes of the conventional cell, and run from Γ up to the wave that doubles the primitive cell. A point with * is interpolated, which is least sure for the lowest branches, and can make a real mode imaginary. At ζ = 0 the longitudinal modes have their shift for that direction.", "Wavevectors q are in the reciprocal axes of the conventional cell. After ≡ comes the shortest equivalent one.", "The vibrations are calculated without spin–orbit coupling, which can shift them with such heavy atoms.", "The remaining notes are on the crystal's structure and ground state.", "With spin–orbit coupling a gap in r²SCAN is usually too narrow, so it needn't be nearer the real one than the gap without."], "structure": {"cell": {"a": 6.11, "b": 14.274, "c": 5.864}, "sites": [["Ba", "4c", 0, 0.1009, 0.25], ["Bi", "4c", 0, 0.432, 0.25], ["O", "8e", 0.2785, 0, 0], ["I", "4c", 0, 0.7527, 0.25]], "relaxed_in": "r²SCAN", "starting_structure": "a measured one from the Crystallography Open Database"}, "values": {"has_imaginary_modes": false, "highest_frequency_cm-1": 551, "optical_frequencies_at_gamma_cm-1": [54, 58, 62, 69, 72, 76, 80, 92, 96, 100, 106, 108, 134, 151, 169, 176, 219, 234, 267, 313, 349, 368, 386, 394, 446, 511, 528], "highest_longitudinal_frequency_at_gamma_cm-1": 551, "frequencies_at_zone_boundary_cm-1": {"q = (1, 0, 0) ≡ (0, 1, 0)": [25, 30, 43, 44, 55, 59, 65, 72, 74, 80, 95, 96, 101, 105, 116, 134, 152, 169, 176, 219, 234, 268, 313, 349, 386, 394, 398, 446, 515, 549], "q = (1/2, 1/2, 0)": [40, 43, 45, 48, 53, 65, 65, 69, 71, 75, 85, 98, 105, 111, 116, 126, 155, 161, 180, 226, 262, 279, 335, 339, 388, 412, 435, 448, 500, 526], "q = (1, 0, 1/2) ≡ (0, 1, 1/2)": [43, 43, 50, 50, 59, 59, 64, 64, 76, 76, 90, 90, 112, 112, 116, 116, 151, 151, 255, 255, 308, 308, 317, 317, 390, 390, 468, 468, 498, 498], "q = (0, 0, 1/2)": [47, 47, 49, 49, 57, 57, 66, 66, 76, 76, 92, 92, 107, 107, 116, 116, 153, 153, 255, 255, 303, 303, 317, 317, 390, 390, 480, 480, 501, 501], "q = (1/2, 1/2, 1/2)": [50, 50, 53, 53, 56, 56, 62, 62, 80, 80, 87, 87, 89, 89, 128, 128, 156, 156, 278, 278, 289, 289, 354, 354, 421, 421, 434, 434, 492, 492]}, "dispersion_cm-1": {"(ζ, 0, 0)": {"ζ = 0": [0, 0, 0, 58, 61, 62, 69, 72, 76, 80, 93, 96, 100, 106, 108, 151, 153, 169, 176, 219, 235, 267, 313, 368, 386, 394, 444, 446, 511, 528], "ζ = 1/2*": [39, 42, 45, 49, 54, 64, 65, 69, 70, 76, 85, 98, 107, 110, 116, 126, 155, 161, 180, 226, 262, 278, 335, 339, 388, 412, 435, 447, 502, 526], "ζ = 1": [25, 30, 43, 44, 55, 59, 65, 72, 74, 80, 95, 96, 101, 105, 116, 134, 152, 169, 176, 219, 234, 268, 313, 349, 386, 394, 398, 446, 515, 549]}, "(0, ζ, 0)": {"ζ = 0": [0, 0, 0, 54, 58, 62, 72, 76, 79, 80, 93, 96, 106, 108, 111, 134, 151, 169, 176, 219, 235, 267, 313, 349, 386, 394, 401, 446, 511, 551], "ζ = 1/2*": [16, 20, 27, 50, 58, 59, 73, 74, 74, 80, 95, 95, 104, 106, 114, 134, 152, 169, 176, 219, 234, 268, 313, 349, 386, 394, 399, 446, 513, 550], "ζ = 1": [25, 30, 43, 44, 55, 59, 65, 72, 74, 80, 95, 96, 101, 105, 116, 134, 152, 169, 176, 219, 234, 268, 313, 349, 386, 394, 398, 446, 515, 549]}, "(0, 0, ζ)": {"ζ = 0": [0, 0, 0, 54, 58, 67, 69, 72, 76, 80, 95, 96, 100, 106, 108, 134, 151, 169, 176, 220, 235, 313, 349, 368, 386, 394, 444, 446, 511, 528], "ζ = 1/4*": [23, 26, 50, 57, 58, 62, 67, 70, 74, 78, 86, 99, 102, 106, 107, 129, 147, 165, 213, 246, 251, 315, 336, 347, 389, 392, 460, 461, 506, 520], "ζ = 1/2": [47, 47, 49, 49, 57, 57, 66, 66, 76, 76, 92, 92, 107, 107, 116, 116, 153, 153, 255, 255, 303, 303, 317, 317, 390, 390, 480, 480, 501, 501]}}, "density_of_states": {"bin_width_cm-1": 40, "percent_of_modes": [4, 29, 16, 9, 4, 3, 6, 4, 6, 5, 4, 4, 5, 2]}, "mean_frequency_cm-1": 198, "mean_frequency_by_element_cm-1": {"Ba": 99, "Bi": 111, "O": 357, "I": 65}, "debye_temperature_of_the_mean_frequency_K": 380, "widest_gap_cm-1": 8, "branch_groups": [{"branches": 18, "range_cm-1": [0, 169], "kinetic_energy_percent": {"I": 33, "Ba": 33, "Bi": 31}}, {"branches": 10, "range_cm-1": [176, 480], "kinetic_energy_percent": {"O": 96}}, {"branches": 2, "range_cm-1": [488, 551], "kinetic_energy_percent": {"O": 97}}], "zero_point_energy_meV_per_atom": 36.8, "vibrational_free_energy_meV_per_atom": {"50 K": 36, "100 K": 30, "200 K": 8, "298 K": -25, "600 K": -165, "1000 K": -410}, "vibrational_entropy_J_per_K_mol_atoms": {"50 K": 6.5, "100 K": 15.0, "200 K": 27.3, "298 K": 35.8, "600 K": 52.2, "1000 K": 64.7}, "isochoric_heat_capacity_J_per_K_mol_atoms": {"50 K": 9.6, "100 K": 14.9, "200 K": 20.2, "298 K": 22.4, "600 K": 24.2, "1000 K": 24.7}, "isochoric_specific_heat_at_298_K_J_per_g_K": 0.222, "mean_on_site_force_constant_N_per_m": {"Ba": 93, "Bi": 230, "O": 132, "I": 34}, "rms_displacement_along_one_axis_at_298_K_Å": {"Ba": 0.104, "Bi": 0.097, "O": 0.11, "I": 0.132}, "rms_displacement_along_one_axis_at_0_K_Å": {"Ba": 0.039, "Bi": 0.033, "O": 0.061, "I": 0.047}, "rms_displacement_by_axis_at_298_K_Å": {"Ba": {"a": 0.1, "b": 0.113, "c": 0.099}, "Bi": {"a": 0.1, "b": 0.105, "c": 0.085}, "O": {"a": 0.098, "b": 0.133, "c": 0.096}, "I": {"a": 0.133, "b": 0.142, "c": 0.12}}}, "ground_state": {"method": "r²SCAN", "program": "dft", "energy_above_hull_meV_per_atom": 0, "magnetic_order": "none"}, "notes_on_the_results": {"notes": ["The zone's boundary is listed only where a wave doubles the cell. The softest mode there has 55% of its kinetic energy on Bi and 35% on Ba, and moves the atoms mostly along a.", "The remaining notes are on the crystal's structure and ground state.", "Without spin–orbit coupling, a wide gap in r²SCAN of an oxide of Bi is typically within about 10% of the measured edge of absorption."]}, "run_times": {"this_property": ["r²SCAN single point, 11 runs (10 atoms, 96 k-points): 17 to 42 s each on 4 vCPUs (AMD EPYC), summing to 5.9 min.", "r²SCAN single point, 32 runs (20 atoms, 48 k-points): 18 to 25 s each on 16 vCPUs (AMD EPYC), summing to 11 min.", "r²SCAN DFPT permittivity and Born charges with their ground state (10 atoms, 36 k-points, further k-points of its own for the field's response): 13 s on 16 vCPUs (AMD EPYC).", "phonopy, phonon spectrum and thermal properties from given force constants (10 atoms): 3 s on 4 vCPUs (AMD EPYC).", "phonopy, phonon density of states from given force constants (10 atoms): 3 s on 4 vCPUs (AMD EPYC).", "phonopy, phonon dispersion from given force constants (10 atoms): 2 s on 4 vCPUs (AMD EPYC).", "Together these used 3.5 vCPU-hours."]}}